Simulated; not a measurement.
{"formula": "La2NBr2F", "space_group": "Ibam", "property": "point defect", "of": {"defect": "N vacancy"}, "method": {"name": "DD-RSH-CAM supercell at one k-point, with the atoms held where r²SCAN left them after a search in PBEsol, and corrected for its size", "program": "VASP 6.6.1, with our DFT code for the band gap and the permittivities, and pydefect 0.10.1 for the correction", "known_error": "Seven anion vacancies' levels were 0.2 eV from measured ones on average."}, "notes": ["Charges from +3 to +1 were calculated, in a supercell of 60 atoms whose images lie 12.0 Å apart. There, at one mean-value k-point, away from Γ, VASP relaxed six defect structures with PBEsol, and then, with r²SCAN, the best at each charge that the defect held. A relaxation stops, often at its first step in the second functional, once it is predicted to gain under 4 meV more in the first or 8 meV in the second, and that gain is counted. One that runs out of steps may have up to 50 meV left. The size correction (after Kumagai and Oba) uses a static permittivity of 12.2 to 18.1 by axis.", "In our tests on seven alkali halides, DD-RSH-CAM's gap was within 0.45 eV of the measured one in five, and 0.8 and 1.3 eV too wide in the two fluorides. So this gap may be too wide, and levels may lie nearer one edge or both than is given.", "The remaining notes are on the crystal's structure and ground state.", "The gap of a halide in r²SCAN is typically 25 to 35% too narrow, by our tests."], "caution": "Some of these results are doubtful; see the notes after them.", "structure": {"cell": {"a": 6.016, "b": 14.862, "c": 5.983}, "sites": [["La", "8j", 0.2154, 0.0838, 0], ["N", "4a", 0, 0, 0.25], ["Br", "8j", 0.2323, 0.3193, 0], ["F", "4b", 0.5, 0, 0.25]], "relaxed_in": "r²SCAN", "starting_structure": "a calculated one, made by putting other elements into a structure from the Materials Project or the Crystallography Open Database and relaxing it with the learned potential PET-OMat"}, "values": {"host_band_gap_eV": 4.56, "stable_charges": [3, 2, 1, 0], "further_charges_may_be_stable": true, "transition_levels": [{"charges": "+3/+2", "above_valence_band_eV": 1.9, "below_conduction_band_eV": 2.66}, {"charges": "+2/+1", "above_valence_band_eV": 2.9, "below_conduction_band_eV": 1.66}, {"charges": "+1/0", "above_valence_band_eV": null, "below_conduction_band_eV": null}]}, "ground_state": {"method": "r²SCAN", "program": "our DFT code", "energy_above_hull_meV_per_atom": 0, "magnetic_order": "none"}, "notes_on_the_results": {"notes": ["VASP then ran DD-RSH-CAM on three of the defect's structures and on the perfect cell, with the atoms held. Those are the states that were stable in r²SCAN or might become so, and the hybrid hasn't tested any other charge. The valence-band top is the perfect cell's highest level, moved by r²SCAN's step from its k-point to the true top, and the gap of 4.6 eV is DD-RSH-CAM's by our DFT code. DD-RSH-CAM's share of exact exchange falls from 100% at short range to 22% at long range, which is the inverse of the crystal's electronic permittivity, and is half way between at 0.4 Å.", "As the Fermi level rises through the gap, the defect's charge goes from +3 to +2, then +1, then 0. (+3/+2) lies 1.90 eV above the valence-band top and 2.66 eV below the conduction-band bottom. (+2/+1) lies 2.90 eV above the valence-band top and 1.66 eV below the conduction-band bottom. (+1/0) isn't settled: at a charge of 0, its electron might trap itself in so polar a crystal, and no distortion that would trap it was calculated. It isn't known whether the defect can turn negative.", "Counting from the valence-band top, the study from r²SCAN's energies, in HSE06's gap of 3.8 eV, has (+3/+2) at 1.43 eV; (+2/+1) at 2.48 eV; (+1/0) not settled. That puts (+3/+2) 2.33 eV and (+2/+1) 1.28 eV below HSE06's conduction-band bottom.", "At a charge of +3, its 4 nearest La (at first 2.34 Å away) move about 0.35 Å outwards. At a charge of +2, with one unpaired electron and 88% of the atoms' spin on four La, its 4 nearest La (at first 2.34 Å away) move about 0.2 Å outwards. At a charge of +1, its 4 nearest La (at first 2.34 Å away) move about 0.15 Å outwards.", "Much of the conduction-band bottom lies on La, whose 4f levels r²SCAN misplaces, so the defect's levels are less sure than usual.", "The study in r²SCAN has these doubts, which the hybrid hasn't tested. With the Fermi level at the valence-band top, F on N's site and a distant vacancy of F together cost 0.8 eV less, so there this vacancy may turn into such a pair."]}, "run_times": {"this_property": ["Our DFT code, r²SCAN DFPT permittivity and Born charges with their ground state (12 atoms, 32 k-points, further k-points of its own for the field's response): 28 s on 16 vCPUs (Intel Xeon).", "Our DFT code, RPA@r²SCAN dielectric matrix at one q-point with its ground state (12 atoms, 4 k-points, 1,116 empty bands, 150 eV screening cutoff): 41 s on 16 vCPUs (Intel Xeon).", "Our DFT code, DD-RSH-CAM single point (12 atoms, 32 k-points): 54 s on 16 vCPUs (Intel Xeon).", "Our DFT code, DD-RSH-CAM's screened stand-in single point with band energies (12 atoms, 32 k-points, bands at 1 k-point): 2.2 min on 16 vCPUs (Intel Xeon).", "Our DFT code, r²SCAN single point (12 atoms, 32 k-points): 9 s on 4 vCPUs (Intel Xeon).", "Our DFT code, HSE06 single point with band energies (12 atoms, 32 k-points, bands at 1 k-point): 82 s on 16 vCPUs (Intel Xeon).", "Our DFT code, r²SCAN single point with band energies (12 atoms, 64 k-points, bands at 4 k-points): 17 s on 4 vCPUs (Intel Xeon).", "Our DFT code, r²SCAN DFPT Γ-point phonons, permittivity and Born charges with their ground state (12 atoms, 32 k-points, further k-points of its own for the field's response): 37 s on 16 vCPUs (Intel Xeon).", "pydefect, finite-size charge corrections, 12 runs: 2 to 3 s each on 4 vCPUs, summing to 31 s.", "Its runs, timed or not, include those on the perfect crystal, and the semilocal search for the defect's structures."]}}